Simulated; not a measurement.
{"formula": "La5Co2Sn", "space_group": "I4/mcm", "property": "Mössbauer parameters", "of": {"nucleus": "119Sn"}, "method": {"name": "r²SCAN", "program": "dft", "known_error": "In our tests its isomer shifts missed 27 measured ones by 0.12 mm/s on average, and its splittings were typically a quarter off, and too large for tin(II)."}, "notes": ["The parameters are for atoms at rest. Velocities are for the γ ray of 23.87 keV. The splitting has the sign of eQVzz, for the excited level's tabulated quadrupole moment Q of −132 mb (Stone, IAEA, INDC(NDS)-0833, 2021).", "The hyperfine field rests on the calculated magnetic order, leaves out its orbital and dipolar parts, and isn't given as a value. At Sb in Pd₂MnSb it was 15% too large (Phys. Rev. C 13, OSTI 7362589).", "The isomer shift is against CaSnO₃ or SnO₂, from the density at the nucleus by a straight line that is fitted to the measured shifts of 27 sites. How well it ranks similar crystals hasn't been tested.", "Spin–orbit coupling is left out, which can move the gradients at and beside Sn. In our tests it moved some heavy elements' by next to nothing, and Bi's in Bi₂Se₃ by over half.", "The gradients are those of the magnetic state, whose order, uneven filling of the orbitals or slight distortion can give a site a gradient or an asymmetry that the structure's symmetry forbids.", "The remaining notes are on the crystal's structure and ground state.", "r²SCAN puts the magnetic metals Cr, Fe and Co too low in energy beside many of their compounds, so one that has been made can seem unstable, most of all where that element is among its competing phases.", "r²SCAN can give a metal moments that are too large, or that the real one lacks, and can choose the wrong order."], "values": {"sites": {"Sn": {"isomer_shift_mm_per_s": 1.84, "quadrupole_splitting_mm_per_s": 0.35, "Vzz_1e21_V_per_m2": -4.25, "asymmetry": 0, "Vzz_axis": "along c (towards a neighbouring La)", "contact_hyperfine_field_T": null}}}, "structure": {"cell": {"a": 8.064, "c": 13.96}, "sites": [["La", "4c", 0, 0, 0], ["La", "16l", 0.1584, 0.6584, 0.1332], ["Co", "8h", 0.3584, 0.8584, 0], ["Sn", "4a", 0, 0, 0.25]], "relaxed_in": "r²SCAN", "starting_structure": "a calculated one from the Alexandria database"}, "ground_state": {"method": "r²SCAN", "program": "dft", "energy_above_hull_meV_per_atom": 73, "magnetic_order": "antiferromagnetic"}, "notes_on_the_results": {"notes": ["At Sn the calculation gives a contact hyperfine field of zero.", "By Löwdin's projections, Sn's valence shell holds 1.38 s and 3.17 p electrons, of which the p orbital along the axis of Vzz holds 1.07 electrons, and the two across it 1.05 each on average. These counts move charge from anions to cations, so they compare only between sites with like neighbours, and to about 0.03 electron. In our tests an imbalance of under 0.2 electron followed the gradient poorly. In a few test crystals an s electron was worth about +3.6 mm/s of shift, and a p electron −0.4."]}, "run_times": {"this_property": ["r²SCAN single point with electric field gradients, 2 runs (32 atoms, spin-polarised): 65 s (75 k-points) and 90 s (128 k-points) on 16 vCPUs (AMD EPYC).", "r²SCAN single point (32 atoms, 128 k-points, spin-polarised): 2.4 min on 16 vCPUs (AMD EPYC).", "Together these used 80 vCPU-minutes."]}}